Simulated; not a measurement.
{"formula": "RbNaMgP2O7", "space_group": "Cmc2_1", "property": "Raman spectrum", "method": {"name": "harmonic modes at Γ, from force constants, Born charges and Raman tensors by perturbation theory in r²SCAN, with Placzek's formula for a powder's areas at 532 nm and 300 K, off resonance", "program": "The DFT code, with our own scripts for the modes, their symmetries and their areas", "known_error": "In our tests on 40 insulators, half of 110 measured Raman lines were met within 1.4%, and nine in ten within 7%; none of those crystals had an imaginary mode at Γ."}, "notes": ["Strongest means of largest area. Widths aren't calculated, and a narrow line may stand taller.", "A mode whose frequency is imaginary or zero has no Raman strength.", "Only a few kinds of bond are examined in naming a mode's motion, so it may also stretch others.", "A negative frequency is an imaginary one.", "Stability away from Γ wasn't calculated.", "The remaining notes are on the crystal's structure and ground state.", "A real form can lie above another if it is made at high pressure or temperature. DFT can also misrank two forms, as r²SCAN puts rutile above anatase, and hcp Co above bcc.", "The gap in r²SCAN is typically 20 to 30% too narrow, by our tests."], "caution": "Some of these results are doubtful; see the notes after them.", "values": {"lines_allowed_by_symmetry": 69, "strongest_line_cm-1": null, "strongest_line_percent_of_area": null, "strongest_line_efficiency_1e-9_per_cm_per_sr": null, "total_efficiency_1e-9_per_cm_per_sr": null, "lines": [{"frequency_cm-1": -68, "symmetry": "B1", "area_percent_of_strongest": null, "kinetic_energy_and_motion": "O 93%"}, {"frequency_cm-1": -37, "symmetry": "A2", "area_percent_of_strongest": null, "kinetic_energy_and_motion": "O 80%; bends P₂O₇ groups"}, {"frequency_cm-1": 48, "symmetry": "A2", "area_percent_of_strongest": null, "kinetic_energy_and_motion": "Rb 58%, O 29%"}, {"frequency_cm-1": 60, "symmetry": "B2", "area_percent_of_strongest": null, "kinetic_energy_and_motion": "Rb 96%"}, {"frequency_cm-1": 60, "symmetry": "A2", "area_percent_of_strongest": null, "kinetic_energy_and_motion": "O 71%, Rb 23%; turns P₂O₇ groups"}, {"frequency_cm-1": 65, "symmetry": "A1", "area_percent_of_strongest": null, "kinetic_energy_and_motion": "Rb 92%"}, {"frequency_cm-1": 68, "symmetry": "B1", "area_percent_of_strongest": null, "kinetic_energy_and_motion": "O 67%, Rb 27%"}, {"frequency_cm-1": 68, "symmetry": "A1", "area_percent_of_strongest": null, "kinetic_energy_and_motion": "Rb 74%"}, {"frequency_cm-1": 77, "symmetry": "B1", "area_percent_of_strongest": null, "kinetic_energy_and_motion": "O 46%, Rb 43%"}, {"frequency_cm-1": 79, "symmetry": "B2", "area_percent_of_strongest": null, "kinetic_energy_and_motion": "Rb 72%, O 16%"}, {"frequency_cm-1": 86, "symmetry": "A1", "area_percent_of_strongest": null, "kinetic_energy_and_motion": "O 59%, P 19%; turns P₂O₇ groups"}, {"frequency_cm-1": 107, "symmetry": "A2", "area_percent_of_strongest": null, "kinetic_energy_and_motion": "O 62%, P 19%, Rb 16%"}, {"frequency_cm-1": 118, "symmetry": "A1", "area_percent_of_strongest": null, "kinetic_energy_and_motion": "O 54%, P 31%; shifts P₂O₇ groups"}, {"frequency_cm-1": 135, "symmetry": "B2", "area_percent_of_strongest": null, "kinetic_energy_and_motion": "O 53%, Na 26%, P 18%; turns P₂O₇ groups"}, {"frequency_cm-1": 153, "symmetry": "B2", "area_percent_of_strongest": null, "kinetic_energy_and_motion": "O 57%, P 33%; shifts P₂O₇ groups"}, {"frequency_cm-1": 154, "symmetry": "A2", "area_percent_of_strongest": null, "kinetic_energy_and_motion": "Na 47%, O 41%"}, {"frequency_cm-1": 155, "symmetry": "B1", "area_percent_of_strongest": null, "kinetic_energy_and_motion": "O 69%; turns P₂O₇ groups"}, {"frequency_cm-1": 163, "symmetry": "A2", "area_percent_of_strongest": null, "kinetic_energy_and_motion": "O 55%, Na 31%; turns P₂O₇ groups"}, {"frequency_cm-1": 163, "symmetry": "B1", "area_percent_of_strongest": null, "kinetic_energy_and_motion": "Na 60%, O 30%"}, {"frequency_cm-1": 201, "symmetry": "B1", "area_percent_of_strongest": null, "kinetic_energy_and_motion": "O 86%; bends P₂O₇ groups"}, {"frequency_cm-1": 202, "symmetry": "B2", "area_percent_of_strongest": null, "kinetic_energy_and_motion": "Na 80%, O 17%"}, {"frequency_cm-1": 203, "symmetry": "A1", "area_percent_of_strongest": null, "kinetic_energy_and_motion": "Na 81%"}, {"frequency_cm-1": 216, "symmetry": "A1", "area_percent_of_strongest": null, "kinetic_energy_and_motion": "Na 72%, O 16%"}, {"frequency_cm-1": 216, "symmetry": "A2", "area_percent_of_strongest": null, "kinetic_energy_and_motion": "O 90%; bends P₂O₇ groups"}, {"frequency_cm-1": 220, "symmetry": "B2", "area_percent_of_strongest": null, "kinetic_energy_and_motion": "Na 58%, O 26%"}, {"frequency_cm-1": 270, "symmetry": "A1", "area_percent_of_strongest": null, "kinetic_energy_and_motion": "O 63%, Mg 22%; bends P₂O₇ groups"}, {"frequency_cm-1": 270, "symmetry": "B2", "area_percent_of_strongest": null, "kinetic_energy_and_motion": "O 71%, Na 16%; bends P₂O₇ groups"}, {"frequency_cm-1": 288, "symmetry": "A1", "area_percent_of_strongest": null, "kinetic_energy_and_motion": "O 67%, Mg 23%; bends P₂O₇ groups"}, {"frequency_cm-1": 299, "symmetry": "B2", "area_percent_of_strongest": null, "kinetic_energy_and_motion": "O 45%, Mg 40%"}, {"frequency_cm-1": 315, "symmetry": "A1", "area_percent_of_strongest": null, "kinetic_energy_and_motion": "O 50%, Mg 33%; bends P₂O₇ groups"}, {"frequency_cm-1": 320, "symmetry": "A2", "area_percent_of_strongest": null, "kinetic_energy_and_motion": "O 80%; bends P₂O₇ groups"}, {"frequency_cm-1": 321, "symmetry": "B1", "area_percent_of_strongest": null, "kinetic_energy_and_motion": "O 84%; bends P₂O₇ groups"}, {"frequency_cm-1": 337, "symmetry": "B2", "area_percent_of_strongest": null, "kinetic_energy_and_motion": "Mg 44%, O 39%, P 16%"}, {"frequency_cm-1": 340, "symmetry": "A2", "area_percent_of_strongest": null, "kinetic_energy_and_motion": "Mg 52%, O 47%"}, {"frequency_cm-1": 350, "symmetry": "B1", "area_percent_of_strongest": null, "kinetic_energy_and_motion": "Mg 58%, O 41%"}, {"frequency_cm-1": 355, "symmetry": "B2", "area_percent_of_strongest": null, "kinetic_energy_and_motion": "O 53%, Mg 32%; bends P₂O₇ groups"}, {"frequency_cm-1": 365, "symmetry": "A1", "area_percent_of_strongest": null, "kinetic_energy_and_motion": "O 50%, Mg 38%"}, {"frequency_cm-1": 415, "symmetry": "B2", "area_percent_of_strongest": null, "kinetic_energy_and_motion": "O 68%, Mg 28%; bends P₂O₇ groups"}, {"frequency_cm-1": 426, "symmetry": "A1", "area_percent_of_strongest": null, "kinetic_energy_and_motion": "O 68%, Mg 30%; bends P₂O₇ groups"}, {"frequency_cm-1": 470, "symmetry": "A2", "area_percent_of_strongest": null, "kinetic_energy_and_motion": "O 89%; bends P₂O₇ groups"}, {"frequency_cm-1": 470, "symmetry": "B1", "area_percent_of_strongest": null, "kinetic_energy_and_motion": "O 91%; bends P₂O₇ groups"}, {"frequency_cm-1": 504, "symmetry": "B2", "area_percent_of_strongest": null, "kinetic_energy_and_motion": "O 83%, P 16%; bends P₂O₇ groups"}, {"frequency_cm-1": 505, "symmetry": "A1", "area_percent_of_strongest": null, "kinetic_energy_and_motion": "O 84%; bends P₂O₇ groups"}, {"frequency_cm-1": 512, "symmetry": "B1", "area_percent_of_strongest": null, "kinetic_energy_and_motion": "O 72%, P 27%; bends P₂O₇ groups"}, {"frequency_cm-1": 512, "symmetry": "A2", "area_percent_of_strongest": null, "kinetic_energy_and_motion": "O 72%, P 28%; bends P₂O₇ groups"}, {"frequency_cm-1": 522, "symmetry": "A1", "area_percent_of_strongest": null, "kinetic_energy_and_motion": "O 67%, P 22%; bends P₂O₇ groups"}, {"frequency_cm-1": 528, "symmetry": "B2", "area_percent_of_strongest": null, "kinetic_energy_and_motion": "O 69%, P 19%; bends P₂O₇ groups"}, {"frequency_cm-1": 567, "symmetry": "B1", "area_percent_of_strongest": null, "kinetic_energy_and_motion": "O 71%, P 24%; bends P₂O₇ groups"}, {"frequency_cm-1": 567, "symmetry": "A2", "area_percent_of_strongest": null, "kinetic_energy_and_motion": "O 71%, P 23%; bends P₂O₇ groups"}, {"frequency_cm-1": 578, "symmetry": "A1", "area_percent_of_strongest": null, "kinetic_energy_and_motion": "O 56%, P 35%; bends P₂O₇ groups"}, {"frequency_cm-1": 598, "symmetry": "B2", "area_percent_of_strongest": null, "kinetic_energy_and_motion": "O 60%, P 30%; bends P₂O₇ groups"}, {"frequency_cm-1": 628, "symmetry": "B2", "area_percent_of_strongest": null, "kinetic_energy_and_motion": "O 75%, P 23%; bends P₂O₇ groups"}, {"frequency_cm-1": 630, "symmetry": "A1", "area_percent_of_strongest": null, "kinetic_energy_and_motion": "O 71%, P 25%; bends P₂O₇ groups"}, {"frequency_cm-1": 749, "symmetry": "A1", "area_percent_of_strongest": null, "kinetic_energy_and_motion": "O 54%, P 46%; stretches P–O symmetrically"}, {"frequency_cm-1": 766, "symmetry": "B2", "area_percent_of_strongest": null, "kinetic_energy_and_motion": "O 56%, P 44%; stretches P–O symmetrically"}, {"frequency_cm-1": 897, "symmetry": "A1", "area_percent_of_strongest": null, "kinetic_energy_and_motion": "O 79%, P 21%; stretches P–O antisymmetrically"}, {"frequency_cm-1": 906, "symmetry": "B2", "area_percent_of_strongest": null, "kinetic_energy_and_motion": "O 77%, P 22%; stretches P–O antisymmetrically"}, {"frequency_cm-1": 1006, "symmetry": "B2", "area_percent_of_strongest": null, "kinetic_energy_and_motion": "O 96%; stretches P–O symmetrically"}, {"frequency_cm-1": 1008, "symmetry": "A1", "area_percent_of_strongest": null, "kinetic_energy_and_motion": "O 96%; stretches P–O symmetrically"}, {"frequency_cm-1": 1060, "symmetry": "A1", "area_percent_of_strongest": null, "kinetic_energy_and_motion": "O 82%, P 18%; stretches P–O symmetrically"}, {"frequency_cm-1": 1061, "symmetry": "B2", "area_percent_of_strongest": null, "kinetic_energy_and_motion": "O 82%, P 17%; stretches P–O symmetrically"}, {"frequency_cm-1": 1073, "symmetry": "A2", "area_percent_of_strongest": null, "kinetic_energy_and_motion": "O 57%, P 43%; stretches P–O antisymmetrically"}, {"frequency_cm-1": 1075, "symmetry": "B1", "area_percent_of_strongest": null, "kinetic_energy_and_motion": "O 57%, P 43%; stretches P–O antisymmetrically"}, {"frequency_cm-1": 1110, "symmetry": "B1", "area_percent_of_strongest": null, "kinetic_energy_and_motion": "O 56%, P 44%; stretches P–O antisymmetrically"}, {"frequency_cm-1": 1112, "symmetry": "A2", "area_percent_of_strongest": null, "kinetic_energy_and_motion": "O 56%, P 44%; stretches P–O antisymmetrically"}, {"frequency_cm-1": 1173, "symmetry": "A1", "area_percent_of_strongest": null, "kinetic_energy_and_motion": "O 61%, P 39%; stretches P–O antisymmetrically"}, {"frequency_cm-1": 1199, "symmetry": "A1", "area_percent_of_strongest": null, "kinetic_energy_and_motion": "O 56%, P 44%; stretches P–O antisymmetrically"}, {"frequency_cm-1": 1210, "symmetry": "B2", "area_percent_of_strongest": null, "kinetic_energy_and_motion": "O 57%, P 43%; stretches P–O antisymmetrically"}, {"frequency_cm-1": 1232, "symmetry": "B2", "area_percent_of_strongest": null, "kinetic_energy_and_motion": "O 59%, P 41%; stretches P–O antisymmetrically"}], "optical_modes_by_where_symmetry_allows_them": {"Raman": "14A2", "Raman and infrared": "21A1 + 13B1 + 21B2"}, "mean_electronic_permittivity": 2.18}, "structure": {"cell": {"a": 5.263, "b": 14.444, "c": 9.746}, "sites": [["Rb", "4a", 0, 0.1011, 0], ["Na", "4a", 0, 0.3611, 0.1942], ["Mg", "4a", 0, 0.1874, 0.4302], ["P", "4a", 0, 0.285, 0.7369], ["P", "4a", 0, 0.4445, 0.9092], ["O", "4a", 0, 0.2725, 0.5835], ["O", "4a", 0, 0.3963, 0.7566], ["O", "4a", 0, 0.4538, 0.38], ["O", "8b", 0.2369, 0.409, 0.9828], ["O", "8b", 0.2404, 0.2489, 0.8049]], "relaxed_in": "r²SCAN", "starting_structure": "a calculated one from the Materials Cloud three-dimensional crystals database, as copied in the data set Massive Atomic Diversity"}, "ground_state": {"method": "r²SCAN", "program": "dft", "energy_above_hull_meV_per_atom": 6, "magnetic_order": "none"}, "notes_on_the_results": {"notes": ["Its lines under 50 cm⁻¹ aren't counted among the strongest, in the shares or in the efficiencies. They lie close to the laser's own line, and their areas go nearly as the inverse square of an unsure frequency. As calculated, and in percent of the strongest line above 50 cm⁻¹, the area is 1 at 48 cm⁻¹.", "By the unsettled areas, the line of largest area above 50 cm⁻¹, at 1060 cm⁻¹ and of symmetry A1, has an efficiency of 18.3 × 10⁻⁹ per cm and steradian, and 21% of the area of all the transverse lines above 50 cm⁻¹. Together, they have 85.8 × 10⁻⁹ per cm and steradian.", "A spectrum might not resolve the strongest and the line at 1061.4 cm⁻¹. As one line, they would have an efficiency of 23.3 × 10⁻⁹ per cm and steradian, but only vibrations that symmetry makes equal count as one line here.", "No strongest line or area counts as a value, since the structure is unstable as calculated.", "In the vibration at 1060 cm⁻¹, with the largest move of an atom taken as 0.1 Å, the first-order changes of length include −0.05 to +0.12 Å for P–O (1.50 to 1.64 Å long, and changing most at 1.52), −0.07 to −0.04 Å for Mg–O (1.94 to 2.05 Å long, and changing most at 2.05), −0.05 to 0.00 Å for Na–O (2.25 to 2.50 Å long, and changing most at 2.36) and −0.02 to 0.00 Å for Rb–O (2.99 to 3.30 Å long, and changing most at 3.13).", "For the three strongest lines above 50 cm⁻¹ by the unsettled areas, the sites with at least 15% of the kinetic energy are: O5 (51%) and O4 (16%) in the A1 line at 1060 cm⁻¹; O2 (30%), P2 (26%) and P1 (20%) in the A1 line at 749 cm⁻¹; O5 (42%), O4 (18%) and O1 (17%) in the B2 line at 1061 cm⁻¹. An element's sites are numbered in the structure's order.", "An imaginary frequency means that in r²SCAN the crystal would distort along that vibration. Moving the atoms along the vibration at 68i cm⁻¹ would lower the space group to Cc.", "Polar modes are given at their transverse frequencies, with only the Raman area that is scattered within about 15 cm⁻¹ of those. Their longitudinal and oblique waves scatter at other frequencies, up to 1246 cm⁻¹, and are left out of the lines, the total and the shares.", "The remaining notes are on the crystal's structure and ground state.", "The crystal lies 6 meV per atom above another structure of this formula, a measured one (COD 4127085) in space group Pna2_1."]}, "run_times": {"this_property": ["r²SCAN DFPT Γ-point phonons, permittivity and Born charges with their ground state (24 atoms, 45 k-points, further k-points of its own for the field's response): 1.8 min on 16 vCPUs (Intel Xeon).", "r²SCAN DFPT Raman tensors and χ⁽²⁾ with their ground state (24 atoms, 18 k-points, 75-point k-mesh for the density and further k-points of its own for the field's response): 3.0 min on 16 vCPUs (Intel Xeon).", "Together these used 75 vCPU-minutes."]}}